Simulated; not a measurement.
{"formula": "Sc8Fe2In", "space_group": "Imm2", "property": "a calculation that gave no result", "of": {"calculation": "small strains"}, "method": {"name": "small strains, for the crystal as relaxed in r²SCAN", "program": "The DFT code for the ground state"}, "notes": ["The remaining notes are on the crystal's structure and ground state.", "r²SCAN puts the magnetic metals Cr, Fe and Co too low in energy beside many of their compounds, so one that has been made can seem unstable, most of all where that element is among its competing phases.", "r²SCAN can give a metal moments that are too large, or that the real one lacks, and can choose the wrong order."], "caution": "The crystal's structure or ground state is in some doubt; see the notes after the results.", "structure": {"cell": {"a": 4.903, "b": 14.682, "c": 6.481}, "sites": [["Sc", "2a", 0, 0, 0], ["Sc", "2b", 0, 0.5, 0.2392], ["Sc", "4d", 0, 0.1716, 0.6587], ["Sc", "4d", 0, 0.208, 0.1208], ["Sc", "4d", 0, 0.3863, 0.8001], ["Fe", "4d", 0, 0.3348, 0.4236], ["In", "2a", 0, 0, 0.4418]], "relaxed_in": "r²SCAN", "starting_structure": "a calculated one from the Alexandria database"}, "ground_state": {"method": "r²SCAN", "program": "dft", "energy_above_hull_meV_per_atom": 109, "magnetic_order": "antiferromagnetic"}, "notes_on_the_results": {"notes": ["A strained cell's electrons did not reach self-consistency.", "The remaining notes are on the crystal's structure and ground state.", "In its magnetic order, a distortion shifts atoms by up to 0.08 Å, which is averaged out in the structure that is given."]}, "run_times": {"this_calculation": ["r²SCAN relaxation in a fixed cell for the elastic constants, 2 runs (22 atoms, 6×6×6 k-mesh, spin-polarised, 5 steps): 3.1 to 4.5 min each on 16 vCPUs.", "r²SCAN relaxation in a fixed cell for the elastic constants, with its SCF unconverged, 4 runs (22 atoms, 6×6×6 k-mesh, spin-polarised, 1 step): 12 to 42 min each on 16 vCPUs, summing to 93 min.", "Together these used 27 vCPU-hours."]}}